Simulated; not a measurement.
{"formula": "Y4ScIn3", "space_group": "R-3m", "property": "relaxed structure and formation energy", "method": {"name": "r²SCAN", "program": "dft", "known_error": "On alloys and other crystals with few anions or none in our tests, it missed measured formation enthalpies by 0.05 eV per atom and volumes by 1.5% on average. Its competing phases and elements may have used any of our builds. Put on one zero, their energies agreed within 0.13 meV per atom in nine of ten, but about one magnetic run in fifty ended in another state."}, "notes": ["The hull is built from a list of measured and predicted phases of these elements, in the same method. Most of those were relaxed by a learned potential and then loosely by DFT, which in a few left the potential's cell as it was.", "In our tests the cohesive energies of 22 transition metals missed by 0.4 eV per atom on average, and a compound carries its elements' errors in proportion.", "The states at the Fermi level are averaged over about 0.1 eV.", "A label such as Y1 counts that element's sites, in the structure's order.", "The formation energy is relative to hcp Y (ferromagnetic in r²SCAN, unlike the real metal; the moments lower that metal by about 40 meV per Y atom), hcp Sc (ferromagnetic in r²SCAN, unlike the real metal; the moments lower that metal by about 40 meV per Sc atom) and tetragonal In.", "Our list of phases has no other structure of this formula, so none was compared.", "r²SCAN can give a metal moments that are too large, or that the real one lacks, and can choose the wrong order."], "caution": "Some of these results are doubtful; see the notes after them.", "values": {"formation_energy_eV_per_atom": -0.465, "energy_above_hull_meV_per_atom": 92, "cohesive_energy_eV_per_atom": 3.93, "band_gap_eV": 0.0, "states_at_fermi_level_per_eV_per_atom": 0.73, "unenhanced_sommerfeld_coefficient_mJ_per_K2_per_mol_of_atoms": 1.72, "density_g_per_cm3": 5.68, "volume_Å3_per_atom": 27.22, "magnetic_order": "antiferromagnetic", "kind_of_order_is_decided_in_this_method": true, "net_moment_μB_per_formula_unit": 0.0, "dimensions_of_bonding": 3, "is_polar": false, "nearest_neighbours_Å": {"Y–In": 3.14, "Y–Sc": 3.33}, "neighbours": {"Y1": "7 In (3 at 3.24, 3 at 3.42 and 1 at 3.54 Å), 1 Sc at 3.41 Å and 6 Y (3 at 3.69 and 3 at 3.75 Å)", "Y2": "5 In (3 at 3.14, 1 at 3.16 and 1 at 3.19 Å), 3 Sc at 3.33 Å and 3 Y at 3.75 Å", "Sc": "8 Y (6 at 3.33 and 2 at 3.41 Å) and 6 In at 3.62 Å", "In1": "8 Y (2 at 3.16 and 6 at 3.24 Å) [cube]", "In2": "8 Y at 3.14 to 3.54 Å and 3 Sc at 3.62 Å"}, "shortest_distances_of_other_pairs_Å": {"In–In": 3.97}, "lowest_mixture_of_other_formulas": [{"formula": "Y3In2", "space_group": "I4/mcm", "share_of_atoms": 0.833, "formation_energy_eV_per_atom": -0.592, "structure_is_by_analogy": true}, {"formula": "Sc3In", "space_group": "P6_3/mmc", "share_of_atoms": 0.167, "formation_energy_eV_per_atom": -0.382, "structure_is_from": "the Materials Project"}], "energy_above_that_mixture_meV_per_atom": 92}, "structure": {"cell": {"a": 5.327, "c": 26.576}, "sites": [["Y", "6c", 0, 0, 0.1283], ["Y", "6c", 0, 0, 0.3812], ["Sc", "3a", 0, 0, 0], ["In", "3b", 0, 0, 0.5], ["In", "6c", 0, 0, 0.2613]], "relaxed_in": "r²SCAN", "before_relaxation": {"source": "a calculated one from the Alexandria database", "space_group": "R-3m", "cell": {"a": 5.329, "c": 26.511}, "sites": [["Y", "6c", 0, 0, 0.1278], ["Y", "6c", 0, 0, 0.3804], ["Sc", "3a", 0, 0, 0], ["In", "3b", 0, 0, 0.5], ["In", "6c", 0, 0, 0.2597]]}}, "notes_on_the_results": {"notes": ["DFT reaches this structure both by itself and after a learned potential has taken the relaxation's first steps. No distortion of lower symmetry was looked for, except any that an order of spins or orbitals brings, so the crystal may be unstable against one.", "In its magnetic order, a distortion strains the crystal by up to 2.3% and shifts atoms by up to 0.02 Å, which is averaged out in the structure that is given."]}, "run_times": {"relaxation_and_ground_state": ["The learned potential PET-MAD, first guess at the structure, which DFT may not use (8 atoms): 13 s on 4 vCPUs (AMD EPYC).", "r²SCAN single point, 5 runs (8 atoms): from 8 s (196 k-points, light settings) to 17 s (200 k-points, spin-polarised, light settings) on 4 vCPUs (AMD EPYC), summing to 66 s.", "r²SCAN single point, 7 runs (spin-polarised): from 10 s (16 atoms, 98 k-points, light settings) to 45 s (16 atoms, 256 k-points) on 16 vCPUs (AMD EPYC), summing to 2.3 min.", "r²SCAN relaxation, 2 runs (spin-polarised, 6 steps): 13 s (8 atoms, 196 k-points) and 35 s (16 atoms, 96 k-points) on 16 vCPUs (AMD EPYC).", "r²SCAN relaxation (8 atoms, 64 k-points, spin-polarised, 3 steps): 14 s on 4 vCPUs (AMD EPYC).", "r²SCAN single point with band energies (16 atoms, 256 k-points, bands at 168 k-points, spin-polarised): 2.0 min on 16 vCPUs (AMD EPYC).", "Together these used 88 vCPU-minutes."]}}